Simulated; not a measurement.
{"formula": "Ba2Zn3Ga2", "space_group": "C2/m", "property": "magnetic ground state among collinear orders", "method": {"name": "r²SCAN", "program": "dft", "known_error": "On metals with no moment on V to Ni or in an f shell in our tests, it told rightly whether a magnet has a net moment or is an antiferromagnet in 4 of 7, gave moments to 7 of 18 that have no magnetic order, and made weak magnets' moments several times too large. Its competing phases and elements may have used any of our builds. Put on one zero, their energies agreed within 0.13 meV per atom in nine of ten, but about one magnetic run in fifty ended in another state."}, "notes": ["The moments are spins alone, and a site's is that within a sphere whose radius is about 0.4 of its atom's shortest bond.", "The polarisation is averaged over about 0.1 eV.", "This is the lowest state found from two collinear starts."], "caution": "Some of these results are doubtful; see the notes after them.", "values": {"magnetic_order": "ferromagnetic", "kind_of_order_is_decided_in_this_method": false, "net_moment_μB_per_formula_unit": 0.41, "magnetisation_T": 0.026, "site_moments_μB": {"Ba": 0.03}, "spin_polarisation_at_fermi_level_percent": 7}, "structure": {"cell": {"a": 12.541, "b": 4.291, "c": 7.093, "beta": 102.75}, "sites": [["Ba", "4i", 0.3194, 0, 0.2714], ["Zn", "2a", 0, 0, 0], ["Zn", "4i", 0.0462, 0, 0.3611], ["Ga", "4i", 0.4087, 0, 0.8289]], "relaxed_in": "r²SCAN", "starting_structure": "a calculated one from the Alexandria database"}, "ground_state": {"method": "r²SCAN", "program": "dft", "energy_above_hull_meV_per_atom": 71}, "notes_on_the_results": {"notes": ["The magnetic order is undecided, since no order with opposed spins was tried. The values are for parallel spins. DFT often gives a metal weak moments that the real one lacks, so this one's may not be real."]}}